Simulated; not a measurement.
{"formula": "C6H8Br2O2S", "space_group": "P-1", "property": "spin–orbit splittings at the band edges", "method": {"name": "r²SCAN with spin–orbit coupling", "program": "dft", "known_error": "In our tests on 11 semiconductors with no atom heavier than tellurium, r²SCAN's split-off energies were typically 5% under the measured ones (in Carrier and Wei, arXiv:cond-mat/0403409), while its gaps are usually too narrow, and its spin splittings have had only one test against measurement (Sakano et al., arXiv:1205.3005)."}, "notes": ["The bands, and so the gap, were made self-consistent with spin–orbit coupling, with no atom moved.", "The crystal has an inversion, which with time reversal keeps every level twofold, so no band's spins are split.", "The remaining notes are on the crystal's structure and ground state.", "In a crystal of molecules, the gap in r²SCAN+rVV10 was typically 35 to 45% narrower than by G₀W₀ in our tests."], "structure": {"cell": {"a": 9.296, "b": 9.555, "c": 12.387, "alpha": 70.11, "beta": 73.65, "gamma": 62.06}, "sites": [["C", "2i", 0.0057, 0.2623, 0.2542], ["C", "2i", 0.0204, 0.2562, 0.3733], ["C", "2i", 0.1204, 0.6364, 0.5603], ["C", "2i", 0.1481, 0.7722, 0.0945], ["C", "2i", 0.1684, 0.1546, 0.408], ["C", "2i", 0.2115, 0.1242, 0.5216], ["C", "2i", 0.2979, 0.0718, 0.3188], ["C", "2i", 0.3166, 0.7708, 0.0521], ["C", "2i", 0.3422, 0.8895, 0.9448], ["C", "2i", 0.3697, 0.573, 0.2353], ["C", "2i", 0.3935, 0.3658, 0.9032], ["C", "2i", 0.4312, 0.6646, 0.1219], ["H", "2i", 0.0189, 0.3683, 0.1894], ["H", "2i", 0.0627, 0.8753, 0.1326], ["H", "2i", 0.1001, 0.6467, 0.4753], ["H", "2i", 0.1064, 0.7451, 0.7495], ["H", "2i", 0.095, 0.7658, 0.0288], ["H", "2i", 0.1086, 0.1713, 0.5867], ["H", "2i", 0.1642, 0.5097, 0.6097], ["H", "2i", 0.2898, -0.0033, 0.5547], ["H", "2i", 0.2512, 1.0133, 0.9453], ["H", "2i", 0.3146, 0.4961, 0.8857], ["H", "2i", 0.3404, 0.6313, 0.3056], ["H", "2i", 0.3769, 0.9443, 0.3527], ["H", "2i", 0.3732, 0.1394, 0.2692], ["H", "2i", 0.354, 0.3035, 0.989], ["H", "2i", 0.4515, 0.4439, 0.2608], ["H", "2i", 0.4648, 0.887, 0.9238], ["O", "2i", 0.0533, 0.6119, 0.3066], ["O", "2i", 0.1318, 0.9458, 0.2696], ["O", "2i", 0.2243, 0.4554, 0.1573], ["O", "2i", 0.254, 0.1102, 0.1029], ["S", "2i", 0.1787, 0.082, 0.2232], ["S", "2i", 0.1829, 0.5878, 0.2085], ["Br", "2i", 0.308, 0.8514, 0.8067], ["Br", "2i", 0.3129, 0.6892, 0.5324], ["Br", "2i", 0.342, 0.2886, 0.7939], ["Br", "2i", 0.3546, 0.2375, 0.5033]], "relaxed_in": "r²SCAN+rVV10", "starting_structure": "a measured one from the Crystallography Open Database"}, "values": {"r²SCAN_gap_without_the_coupling_eV": 3.5, "r²SCAN_gap_with_the_coupling_eV": 3.48, "valence_top_at": "Γ", "conduction_bottom_at": "Γ", "valence_spin_splitting_meV": 0, "valence_spin_splitting_coefficient_α_eV_Å": 0, "conduction_spin_splitting_meV": 0, "conduction_spin_splitting_coefficient_α_eV_Å": 0}, "ground_state": {"method": "r²SCAN+rVV10", "program": "dft", "energy_above_hull_meV_per_atom": 232, "magnetic_order": "none"}, "notes_on_the_results": {"notes": ["Without the coupling, neither edge is a threefold level that lies clear of the other bands, so no split-off energy is given."]}, "run_times": {"this_property": ["r²SCAN single point, 2 runs (76 atoms): 26 s (12 k-points) and 60 s (48 k-points) on 16 vCPUs (Intel Xeon).", "r²SCAN single point with band energies, 3 runs (76 atoms, 12 k-points): from 12 s (bands at 15 k-points) to 92 s (bands at 68 k-points) on 16 vCPUs, summing to 2.1 min.", "r²SCAN+SOC single point with band energies (76 atoms, 12 k-points, with a search for the band edges over many further k-points): 52 s on 16 vCPUs (Intel Xeon).", "Together these used 70 vCPU-minutes."]}}